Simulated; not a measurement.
{"formula": "La5Sc4In4", "space_group": "I4/m", "property": "relaxed structure and formation energy", "method": {"name": "r²SCAN", "program": "dft", "known_error": "On alloys and other crystals with few anions or none in our tests, it missed measured formation enthalpies by 0.05 eV per atom and volumes by 1.5% on average. Its competing phases and elements may have used any of our builds. Put on one zero, their energies agreed within 0.13 meV per atom in nine of ten, but about one magnetic run in fifty ended in another state."}, "notes": ["A learned potential took the relaxation's first steps, and DFT finished it. No distortion of lower symmetry was looked for, except any that an order of spins or orbitals brings, so the crystal may be unstable against one.", "The hull is built from a list of measured and predicted phases of these elements, in the same method. Most of those were relaxed by a learned potential and then loosely by DFT, which in a few left the potential's cell as it was.", "In our tests the cohesive energies of 22 transition metals missed by 0.4 eV per atom on average, and a compound carries its elements' errors in proportion.", "The states at the Fermi level are averaged over about 0.1 eV.", "A label such as La1 counts that element's sites, in the structure's order.", "The formation energy is relative to double hcp La, hcp Sc (ferromagnetic in r²SCAN, unlike the real metal; the moments lower that metal by about 40 meV per Sc atom) and tetragonal In.", "Our list of phases has no other structure of this formula, so none was compared.", "r²SCAN can give a metal moments that are too large, or that the real one lacks, and can choose the wrong order."], "structure": {"cell": {"a": 13.035, "c": 4.739}, "sites": [["La", "2a", 0, 0, 0], ["La", "8h", 0.2948, 0.3664, 0], ["Sc", "8h", 0.1019, 0.5751, 0], ["In", "8h", 0.0568, 0.2555, 0]], "relaxed_in": "r²SCAN", "before_relaxation": {"source": "a calculated one from the Alexandria database", "space_group": "I4/m", "cell": {"a": 12.867, "c": 4.799}, "sites": [["La", "2a", 0, 0, 0], ["La", "8h", 0.2975, 0.3706, 0], ["Sc", "8h", 0.0984, 0.5723, 0], ["In", "8h", 0.0621, 0.2551, 0]]}}, "values": {"formation_energy_eV_per_atom": -0.419, "energy_above_hull_meV_per_atom": 40, "cohesive_energy_eV_per_atom": 3.91, "band_gap_eV": 0.0, "states_at_fermi_level_per_eV_per_atom": 0.67, "unenhanced_sommerfeld_coefficient_mJ_per_K2_per_mol_of_atoms": 1.59, "density_g_per_cm3": 5.5, "volume_Å3_per_atom": 30.97, "magnetic_order": "ferromagnetic", "kind_of_order_is_decided_in_this_method": true, "net_moment_μB_per_formula_unit": 6.88, "dimensions_of_bonding": 3, "is_polar": false, "nearest_neighbours_Å": {"Sc–In": 3.02, "La–In": 3.41}, "neighbours": {"La1": "4 In at 3.41 Å and 8 La at 3.98 Å [distorted cuboctahedron]", "La2": "5 In (1 at 3.42, 2 at 3.45 and 2 at 3.49 Å), 4 Sc (1 at 3.71, 2 at 3.74 and 1 at 3.84 Å) and 4 La (2 at 3.98 and 2 at 4.02 Å)", "Sc": "3 In (2 at 3.02 and 1 at 3.03 Å), 5 Sc (1 at 3.30 and 4 at 3.33 Å) and 4 La (1 at 3.71, 2 at 3.74 and 1 at 3.84 Å)", "In": "3 Sc (2 at 3.02 and 1 at 3.03 Å) and 6 La at 3.41 to 3.49 Å"}, "lowest_mixture_of_other_formulas": [{"formula": "La5In3", "space_group": "I4/mcm", "share_of_atoms": 0.462, "formation_energy_eV_per_atom": -0.547, "structure_is_by_analogy": true}, {"formula": "Sc3In", "space_group": "P6_3/mmc", "share_of_atoms": 0.41, "formation_energy_eV_per_atom": -0.382, "structure_is_from": "the Materials Project"}, {"formula": "La3In", "space_group": "P6_3/mmc", "share_of_atoms": 0.128, "formation_energy_eV_per_atom": -0.392, "structure_is_by_analogy": true}], "energy_above_that_mixture_meV_per_atom": 40}, "notes_on_the_results": {"notes": ["The La₃In in the mixture lies 6 meV per atom below a measured form, which is in space group Pm-3m (COD 1538828)."]}, "run_times": {"relaxation_and_ground_state": ["The learned potential PET-MAD, first guess at the structure, which DFT may not use (13 atoms): 12 s on 4 vCPUs (AMD EPYC).", "r²SCAN single point, 2 runs (13 atoms): 20 s (135 k-points, light settings) and 24 s (24 k-points, spin-polarised) on 4 vCPUs (AMD EPYC).", "r²SCAN single point, 14 runs (spin-polarised): from 19 s (13 atoms, 135 k-points, light settings) to 93 s (13 atoms, 324 k-points) on 16 vCPUs (AMD EPYC), summing to 9.2 min.", "r²SCAN relaxation, 2 runs (13 atoms, spin-polarised, 6 steps): 54 s (160 k-points) and 71 s (96 k-points) on 16 vCPUs (AMD EPYC).", "r²SCAN single point with band energies (13 atoms, 324 k-points, bands at 101 k-points, spin-polarised): 89 s on 16 vCPUs (AMD EPYC).", "Together these used 3.5 vCPU-hours."]}}